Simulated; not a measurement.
{"formula": "Ac2MoSbO8", "space_group": "P-1", "property": "band gap", "method": {"name": "HSE06, without phonons or spin–orbit coupling", "program": "dft", "known_error": "In our one test on a magnet of a 4d or 5d metal HSE06's gap was about 2 eV wider than the measured one, and in 44 magnetic insulators of 3d metals it missed by 0.7 eV on average."}, "notes": ["Whether the gap is direct is judged in the zone of the magnetic cell, which is twice as large as the crystal's primitive cell and folds its bands.", "Excitations within a partly filled d shell can absorb light far below this gap.", "Spin–orbit coupling, which is left out, may change this gap.", "An atomic sphere holds only a third to three quarters of a 4d or 5d ion's spin.", "The remaining notes are on the crystal's structure and ground state.", "The gap in r²SCAN+U may be too narrow, but a U on Mo or W can also open a gap in a crystal that is really a metal.", "r²SCAN+U can choose the wrong magnetic order, or give one to a crystal that really has none.", "A U can give moments to a compound with one d electron that really has none, as it does the metal SrVO₃, and VO₂, whose ions really pair."], "caution": "Some of these results are doubtful; see the notes after them.", "values": {"band_gap_eV": 2.65, "gap_type": "indirect", "least_direct_gap_eV": 2.78, "band_gap_with_spin_orbit_eV": null, "sizes_of_the_largest_moments_within_atomic_spheres_μB": {"Mo": 0.48}}, "structure": {"cell": {"a": 5.645, "b": 6.179, "c": 6.199, "alpha": 77.38, "beta": 76.85, "gamma": 68.01}, "sites": [["Ac", "2i", 0.3873, 0.3442, 0.8006], ["Mo", "1a", 0, 0, 0], ["Sb", "1b", 0, 0, 0.5], ["O", "2i", 0.1868, 0.0846, 0.6916], ["O", "2i", 0.2092, 0.0729, 0.1858], ["O", "2i", 0.2306, 0.6869, 0.0181], ["O", "2i", 0.2541, 0.6832, 0.5164]], "relaxed_in": "r²SCAN+U (U = 2.7 eV on Mo)", "starting_structure": "a calculated one from the Alexandria database"}, "ground_state": {"method": "r²SCAN+U", "program": "dft", "energy_above_hull_meV_per_atom": 79, "band_gap_eV": 2.62, "band_gap_with_spin_orbit_eV": 2.61, "magnetic_order": "antiferromagnetic"}, "notes_on_the_results": {"notes": ["HSE06 can hold up moments and open a false gap in a compound of a 4d or 5d metal that is really a metal, as many ruthenates and molybdates are.", "HSE06 with spin–orbit coupling isn't set up here for magnets. The change that the coupling makes in r²SCAN+U would leave a gap of 2.64 eV, but what it does to this partly filled shell there needn't hold in HSE06."]}, "run_times": {"this_property": ["HSE06 single point with band energies, 2 runs (24 atoms, 12 k-points, bands at 3 k-points, spin-polarised): 22 to 28 s each on 32 vCPUs (AMD EPYC).", "PBEsol+U single point, 2 runs (24 atoms, 8 k-points, spin-polarised): 42 to 47 s each on 4 vCPUs (Intel Xeon).", "PBEsol+U search for the lowest filling of the orbitals (24 atoms, 8 k-points, spin-polarised, light settings): 51 s on 4 vCPUs (Intel Xeon).", "Together these used 36 vCPU-minutes."]}}